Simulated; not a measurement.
{"formula": "Ca5Sb3O", "space_group": "I4/mcm", "property": "lattice thermal conductivity", "of": {"temperature_K": 300}, "method": {"name": "harmonic phonons by finite displacements in r²SCAN+rVV10", "program": "Our DFT code for the forces and phonopy 4.13 for the interpolation, with our own scripts for the force constants and sums", "known_error": "In our tests of r²SCAN, 11 of 136 crystals with a measured structure had an imaginary mode, and in 7 crystals whose lowest mode was at 20i to 73i cm⁻¹, VASP's lay within 9 cm⁻¹ of it."}, "notes": ["The electrons are smeared by 0.15 eV, which weakens any anomaly that comes from the Fermi surface.", "In a metal an imaginary mode can depend on the functional: in our test on a compound without moments, one of about 70i cm⁻¹ in r²SCAN was a real 75 in PBEsol.", "The k-points can move a metal's low modes far: in our tests a denser mesh raised one by half in one metal, and made a large imaginary one real in another.", "Wavevectors q are in the reciprocal axes of the conventional cell.", "The values leave out spin–orbit coupling."], "structure": {"cell": {"a": 8.186, "c": 14.391}, "sites": [["Ca", "4c", 0, 0, 0], ["Ca", "16l", 0.1473, 0.6473, 0.153], ["Sb", "4a", 0, 0, 0.25], ["Sb", "8h", 0.3536, 0.8536, 0], ["O", "4b", 0, 0.5, 0.25]], "relaxed_in": "r²SCAN+rVV10", "starting_structure": "a calculated one from the Alexandria database"}, "values": {"conductivity_W_per_m_K": null}, "ground_state": {"method": "r²SCAN+rVV10", "program": "our DFT code", "energy_above_hull_meV_per_atom": 32, "magnetic_order": "none"}, "notes_on_the_results": {"notes": ["No conductivity was calculated, since the Boltzmann equation needs every phonon to be real.", "There are imaginary modes at 1 of the 4 wavevectors that were calculated. The lowest calculated mode is 33i cm⁻¹ at q = (1/2, 0, 1/2). It has 78% of its kinetic energy on Sb and 21% on Ca, and moves the atoms mostly perpendicular to c. Sb moves furthest. So the crystal, as calculated, would distort at 0 K, unless zero-point motion prevents it. Heat can make such a structure stable, which harmonic phonons can't show. The interpolation between the waves goes down to 49i cm⁻¹, which may be its own error."]}, "run_times": {"this_property": ["Our DFT code, r²SCAN+rVV10 single point, 42 runs: from 13 s (18 atoms, 128 k-points) to 83 s (36 atoms, 64 k-points) on 16 vCPUs (AMD EPYC), summing to 42 min.", "phonopy, phonon spectrum and thermal properties from given force constants (18 atoms): 3 s on 4 vCPUs (Intel Xeon).", "phonopy, phonon density of states from given force constants (18 atoms): 1 s on 4 vCPUs (Intel Xeon).", "Together these used 11 vCPU-hours."]}}